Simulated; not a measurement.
{"formula": "Mg2TiIr2", "space_group": "Cmmm", "property": "optical response and colour of a metal", "method": {"name": "r²SCAN", "program": "dft", "known_error": "In our tests on 21 metals, its reflectance near 633 nm missed the measured one by 4 percentage points in the median, but by 19 to 28 in copper, TiN and AuAl₂, and in an earlier test by 38 in VN."}, "notes": ["The spectrum is that of independent particles, without local fields or spin–orbit coupling. The free electrons' damping isn't calculated, but taken as 0.1 eV. The transitions between bands are smeared by 0.1 eV, and their lifetimes, which would smooth peaks and dips, are left out.", "A reflectance is a flat surface's at normal incidence, and the colour is that of its mirror reflection in daylight. They and ε are means over polarisations. The film is free-standing and has that mean ε, and the sunlight is AM1.5G. The sphere is far smaller than the wavelength, and a value for a range is a mean over photon energy.", "The lowest plasmon is taken as the first energy at which ε₁ rises through zero with an ε₂ under 2, or under 5 if that zero is sharp. The strongest peak of energy loss can lie far higher. Over 8 eV ε₁ often grazes zero, so the plasmon can be many eV wide, and another zero could have counted. Its energy hasn't been tested against measurement."], "structure": {"cell": {"a": 3.033, "b": 18.791, "c": 3.02}, "sites": [["Mg", "4i", 0, 0.1717, 0], ["Ti", "2a", 0, 0, 0], ["Ir", "4j", 0, 0.4185, 0.5]], "relaxed_in": "r²SCAN", "starting_structure": "a calculated one from the Alexandria database"}, "values": {"unscreened_plasma_energy_of_free_electrons_eV": 4.36, "least_unscreened_plasma_energy_over_polarisations_eV": 3.2, "polarisation_of_plasmon_and_onset": "along b", "lowest_plasmon_eV": 11.17, "interband_onset_eV": null, "reflectance_percent": {"450 nm": 53, "550 nm": 58, "633 nm": 60, "650 nm": 60}, "permittivity_at_633_nm": {"ε1": 8.6, "ε2": 28}, "interband_ε2": {"0.5 eV": 32, "0.75 eV": 23, "1 eV": 16, "1.25 eV": 17, "1.5 eV": 23, "2 eV": 28, "3 eV": 17, "5 eV": 12}, "colour_CIELAB": {"L*": 81, "a*": 0, "b*": 4, "C*": 4}, "sunlight_absorbed_by_an_opaque_piece_percent": 43, "daylight_through_a_10_nm_film_percent": 17, "width_of_hyperbolic_range_eV": 0.0, "absorption_of_a_small_sphere_in_water_um2_per_um3": {"400 to 700 nm": 14, "700 to 1350 nm": 3.1}, "mean_interband_ε2_from_800_to_2500_nm": 21}, "ground_state": {"method": "r²SCAN", "program": "dft", "energy_above_hull_meV_per_atom": 54, "magnetic_order": "none"}, "notes_on_the_results": {"notes": ["The free electrons' plasma energy is 4.36 eV (3.2 along a, 5.9 along b and 3.5 along c). The plasmon is given for light polarised along b, where the crystal conducts best. That polarisation's ε₁ first rises through zero at 3.22 eV, but with an ε₂ of 7.2 that is too damped to count as a plasmon. The lowest zero that is sharp, or has little loss, is the plasmon at 11.17 eV.", "Up to 8 eV, the mean ε₂ of the transitions between bands has a local peak of 28 at 2.0 eV. For light polarised along b, the ε₂ of the transitions between bands is already over 1 at 0.3 eV, the lowest energy that is looked at, so no onset is given. A clear window, in which it stays under 1 just above the plasmon, is looked for only where the plasmon lies under 5 eV.", "At 633 nm, by axis, ε is 17 + 37i along a, −8.7 + 14i along b and 17 + 33i along c. Depending on the polarisation, it reflects 59% along a, 63% along b and 57% along c, a contrast of 6 points.", "The absorption of a small sphere of it in water has no strong, clear peak between 0.5 and 5 eV, but rises to 45 μm² per μm³ by 5 eV. The sphere's plasmon needs ε₁ near −3.5 and a small ε₂.", "From 0.71 eV to 2.87 eV, ε₁ is negative for one polarisation and positive for another, and that is the widest of several such stretches. But to count as hyperbolic it has to be larger in size than ε₂ in both, and no such range is 0.05 eV wide. Within that stretch it comes nearest at 0.81 eV, where ε is 7.7 + 8.0i along a, −47 + 50i along b and 4.6 + 14i along c."]}, "run_times": {"this_property": ["r²SCAN single point with independent-particle optics (5 atoms, 672 k-points, 336-point k-mesh for the optics, 76 bands, k·p interpolation between the k-points): 56 s on 4 vCPUs (AMD EPYC)."]}}